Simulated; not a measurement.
{"formula": "Nb8Sn2Ge", "space_group": "C2/m", "property": "Mössbauer parameters", "of": {"nucleus": "119Sn"}, "method": {"name": "r²SCAN", "program": "dft", "known_error": "In our tests its isomer shifts missed 27 measured ones by 0.12 mm/s on average, and its splittings were typically a quarter off, and too large for tin(II)."}, "notes": ["The parameters are for atoms at rest. Velocities are for the γ ray of 23.87 keV. The splitting has the sign of eQVzz, for the excited level's tabulated quadrupole moment Q of −132 mb (Stone, IAEA, INDC(NDS)-0833, 2021).", "The isomer shift is against CaSnO₃ or SnO₂, from the density at the nucleus by a straight line that is fitted to the measured shifts of 27 sites. How well it ranks similar crystals hasn't been tested.", "Spin–orbit coupling is left out, which can move the gradients at and beside Sn. In our tests it moved some heavy elements' by next to nothing, and Bi's in Bi₂Se₃ by over half."], "structure": {"cell": {"a": 15.906, "b": 4.845, "c": 5.261, "beta": 94.81}, "sites": [["Nb", "4i", 0.0865, 0, 0.5225], ["Nb", "4i", 0.1718, 0, 0.0994], ["Nb", "4i", 0.2665, 0, 0.6627], ["Nb", "4i", 0.4557, 0, 0.7467], ["Sn", "4i", 0.3535, 0, 0.2075], ["Ge", "2a", 0, 0, 0]], "relaxed_in": "r²SCAN", "starting_structure": "a calculated one from the Alexandria database"}, "values": {"sites": {"Sn": {"isomer_shift_mm_per_s": 1.49, "quadrupole_splitting_mm_per_s": -0.15, "Vzz_1e21_V_per_m2": 1.73, "asymmetry": 0.4, "Vzz_axis": "at 47° to its shortest bond (to Nb)"}}}, "ground_state": {"method": "r²SCAN", "program": "dft", "energy_above_hull_meV_per_atom": 112, "magnetic_order": "none"}, "notes_on_the_results": {"notes": ["By Löwdin's projections, Sn's valence shell holds 1.21 s and 2.94 p electrons, of which the p orbital along the axis of Vzz holds 0.96 electrons, and the two across it 0.99 each on average. These counts move charge from anions to cations, so they compare only between sites with like neighbours, and to about 0.03 electron. In our tests an imbalance of under 0.2 electron followed the gradient poorly. In a few test crystals an s electron was worth about +3.6 mm/s of shift, and a p electron −0.4."]}, "run_times": {"this_property": ["r²SCAN single point with electric field gradients, 2 runs (11 atoms): 8 s (420 k-points) and 14 s (972 k-points) on 16 vCPUs (AMD EPYC).", "r²SCAN single point (11 atoms, 420 k-points): 20 s on 16 vCPUs (Intel Xeon).", "Together these used 11 vCPU-minutes."]}}